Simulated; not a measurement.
{"formula": "Ho2RhGe2", "space_group": "C2/m", "property": "optical response and colour of a metal", "method": {"name": "r²SCAN", "program": "our DFT code", "known_error": "In our tests on 21 metals, its reflectance near 633 nm missed the measured one by 4 percentage points in the median, but by 19 to 28 in copper, TiN and AuAl₂, and in an earlier test by 38 in VN."}, "notes": ["The spectrum is that of independent particles, without local fields or spin–orbit coupling. The free electrons' damping isn't calculated, but taken as 0.1 eV. The transitions between bands are smeared by 0.1 eV, and their lifetimes, which would smooth peaks and dips, are left out.", "A reflectance is a flat surface's at normal incidence, and the colour is that of its mirror reflection in daylight. They and ε are means over polarisations. The film is free-standing and has that mean ε, and the sunlight is AM1.5G. The sphere is far smaller than the wavelength, and a value for a range is a mean over photon energy.", "The 4f electrons of Ho are held in the core, so every transition from or to them is missing.", "The lowest plasmon is taken as the first energy at which ε₁ rises through zero with an ε₂ under 2, or under 5 if that zero is sharp. The strongest peak of energy loss can lie far higher. Over 8 eV ε₁ often grazes zero, so the plasmon can be many eV wide, and another zero could have counted. Its energy hasn't been tested against measurement.", "The remaining notes are on the crystal's structure and ground state.", "Ho is calculated as trivalent, with its 4f electrons held in the core, so their moment and levels are left out. Its PAW file is pslibrary's, regenerated with an added f projector that was set by agreement with VASP."], "values": {"unscreened_plasma_energy_of_free_electrons_eV": 2.87, "least_unscreened_plasma_energy_over_polarisations_eV": 2.28, "polarisation_of_plasmon_and_onset": "in the direction in which the crystal conducts best", "lowest_plasmon_eV": 15.88, "interband_onset_eV": null, "reflectance_percent": {"450 nm": 43, "550 nm": 43, "633 nm": 47, "650 nm": 47}, "permittivity_at_633_nm": {"ε1": 3.6, "ε2": 16}, "interband_ε2": {"0.5 eV": 39, "0.75 eV": 32, "1 eV": 27, "1.25 eV": 21, "1.5 eV": 18, "2 eV": 16, "3 eV": 12, "5 eV": 9.1}, "colour_CIELAB": {"L*": 72, "a*": 3, "b*": 1, "C*": 3}, "sunlight_absorbed_by_an_opaque_piece_percent": 51, "daylight_through_a_10_nm_film_percent": 32, "width_of_hyperbolic_range_eV": 0.0, "absorption_of_a_small_sphere_in_water_um2_per_um3": {"400 to 700 nm": 15, "700 to 1350 nm": 6.3}, "mean_interband_ε2_from_800_to_2500_nm": 27}, "structure": {"cell": {"a": 10.405, "b": 4.264, "c": 10.217, "beta": 117.02}, "sites": [["Ho", "4i", 0.0102, 0, 0.3315], ["Ho", "4i", 0.1885, 0, 0.1169], ["Rh", "4i", 0.272, 0, 0.6586], ["Ge", "4i", 0.3563, 0, 0.4419], ["Ge", "4i", 0.4793, 0, 0.1157]], "relaxed_in": "r²SCAN", "starting_structure": "a calculated one from the Materials Project"}, "ground_state": {"method": "r²SCAN", "program": "our DFT code", "energy_above_hull_meV_per_atom": 0, "magnetic_order_without_4f_moments": "none"}, "notes_on_the_results": {"notes": ["The free electrons' plasma energy is 2.87 eV (3.5 along b, 2.7 at 15° from a and 2.3 at 42° from c). The plasmon is given for light polarised in the direction in which the crystal conducts best. That polarisation's ε₁ first rises through zero at 1.31 eV, but with an ε₂ of 17 that is too damped to count as a plasmon. The lowest zero that is sharp, or has little loss, is the plasmon at 15.88 eV.", "For light polarised in the direction in which the crystal conducts best, the ε₂ of the transitions between bands is already over 1 at 0.3 eV, the lowest energy that is looked at, so no onset is given. A clear window, in which it stays under 1 just above the plasmon, is looked for only where the plasmon lies under 5 eV.", "At 633 nm, depending on the polarisation, the reflectance runs from 45 to 50%, a contrast of 5 points.", "The absorption of a small sphere of it in water has no strong, clear peak between 0.5 and 5 eV, but rises to 50 μm² per μm³ by 5 eV. The sphere's plasmon needs ε₁ near −3.5 and a small ε₂.", "From 4.62 eV to 5.97 eV, ε₁ is negative for one polarisation and positive for another, and that is the widest of several such stretches. But to count as hyperbolic it has to be larger in size than ε₂ in both, and no such range is 0.05 eV wide. Within that stretch it comes nearest at 5.81 eV, where ε is −1.0 + 8.3i at 56° from a and 0.99 + 8.4i at 29° from c."]}, "run_times": {"this_property": ["Our DFT code, r²SCAN single point with independent-particle optics (10 atoms, 300 k-points, 89 empty bands): 12 min on 16 vCPUs (AMD EPYC)."]}}